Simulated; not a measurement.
{"formula": "KCu5V3O13", "space_group": "P-1", "property": "a calculation that gave no result", "of": {"calculation": "magnetocrystalline anisotropy", "settings": {"functional": "r2SCAN", "self-consistent": false}}, "method": {"name": "magnetocrystalline anisotropy, for the crystal as relaxed in r²SCAN+U (U = 3 eV on Cu and 1 eV on V)", "program": "dft"}, "notes": ["The remaining notes are on the crystal's structure and ground state.", "In our tests on ten oxides and oxychlorides of divalent Cu, the gap in r²SCAN with a U missed measured ones by 0.4 eV on average, and was from 1.0 too narrow to 0.4 too wide.", "r²SCAN+U can choose the wrong magnetic order, or give one to a crystal that really has none."], "structure": {"cell": {"a": 6.068, "b": 8.233, "c": 10.714, "alpha": 97.92, "beta": 92.24, "gamma": 90.38}, "sites": [["K", "2i", 0.2467, 0.0188, 0.4013], ["Cu", "2i", 0.0004, 0.6033, 0.7711], ["Cu", "2i", 0.2335, 0.1108, 0.1074], ["Cu", "2i", 0.257, 0.3077, 0.6439], ["Cu", "2i", 0.2687, 0.3562, 0.9387], ["Cu", "2i", 0.4928, 0.3942, 0.2333], ["V", "2i", 0.2425, 0.6256, 0.4942], ["V", "2i", 0.2562, 0.683, 0.1198], ["V", "2i", 0.256, 0.9732, 0.7866], ["O", "2i", 0.0082, 0.7307, 0.4689], ["O", "2i", 0.0187, 0.6272, 0.1879], ["O", "2i", 0.0248, 0.8469, 0.777], ["O", "2i", 0.2405, 0.3441, 0.1177], ["O", "2i", 0.2416, 0.884, 0.1188], ["O", "2i", 0.2467, 0.5499, 0.6549], ["O", "2i", 0.2507, 0.0772, 0.662], ["O", "2i", 0.2559, 0.464, 0.3821], ["O", "2i", 0.2673, 0.1153, 0.9221], ["O", "2i", 0.2673, 0.593, 0.9659], ["O", "2i", 0.4574, 0.7477, 0.4803], ["O", "2i", 0.4805, 0.8472, 0.7767], ["O", "2i", 0.4927, 0.3648, 0.7986]], "relaxed_in": "r²SCAN+U (U = 3 eV on Cu and 1 eV on V)", "starting_structure": "a measured one from the Crystallography Open Database"}, "ground_state": {"method": "r²SCAN+U", "program": "dft", "energy_above_hull_meV_per_atom": 3, "magnetic_order": "antiferromagnetic"}, "notes_on_the_results": {"notes": ["The anisotropy is not settled, since second variation couldn't be solved, and self-consistent runs alone aren't made for an order of so low a symmetry. The finest k-mesh has 27 points, with a smearing of 0.05 eV."]}, "run_times": {"this_calculation": ["r²SCAN single point with force-theorem magnetic anisotropy, stopped by an error (88 atoms, 12 k-points, spin-polarised): 7.1 min on 16 vCPUs (AMD EPYC).", "r²SCAN single point, 2 runs (88 atoms, spin-polarised): 3.2 min (12 k-points) and 8.2 min (3×3×3 k-mesh) on 16 vCPUs (AMD EPYC).", "pymatgen, Ewald sums of magnetic dipoles: 2 s on 4 vCPUs (Intel Xeon).", "Together these used 4.9 vCPU-hours."]}}